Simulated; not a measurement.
{"material": "amorphous Sc₂Ti₂O₇ on Si", "family": "amorphous insulators on silicon, germanium and other cubic channels", "design": {"channel": "Si", "host": "Ti", "guest": "Sc", "share": 0.5, "nitrogen": 0}, "what": "one periodic stack of amorphous Sc₂Ti₂O₇ and Si(001), with two interfaces", "formula": "Sc22Ti22O93Si88", "method": "A stack is periodic, with two abrupt interfaces on Si(001), and has no native oxide, interlayer, hydrogen or fixed charge. The insulator has just enough extra anions to take the electrons of the faces' cut bonds. The insulator was melted and quenched between the faces by the learned potential PET-MAD, with every mass set to 25 u, under restraints that keep the channel whole, its back bonds free of anions, the anions apart and the film unpolarised. Then r²SCAN relaxed it for up to about eight steps at one k-point, with the channel's inner planes held, and lined up the two sides by the potentials at their atoms. The insulator's edges are medians over 6 cells of the glass alone, which PET-MAD quenched and r²SCAN relaxed. They are from PBE0 with 1/ε∞ of exact exchange, in one snapshot of PET-MAD's zero-point and 300 K vibrations. The channel's edges are HSE06's at r²SCAN's lattice, with the valence edge raised as spin–orbit coupling raises r²SCAN's. The code is our DFT code, but for the channel's lattice and spin–orbit shift and the glass's ε∞, which are VASP's.", "check_against_measurements": {"summary": "This method failed its check, against internal photoemission from one group on 12 channels and photoemission from seven groups on silicon. Between channels, a change in the insulator's conduction edge over the channel's valence edge was 0.68 eV off (root mean square), where 0.5 was allowed and predicting no change gives 0.70. A change of insulator was 0.69 eV off for electrons, against 0.64, and 0.87 for holes, against 0.92. Without silica, both were about twice as far off as predicting no change. Against internal photoemission, the conduction edges of insulators other than silica lay 0.5 eV too low on silicon, on average, and 0.5 eV too high on germanium. Barriers for holes were 0.7 eV too high on average, and Al₂O₃'s and HfO₂'s on silicon 0.9 to 2.3 eV too high. Nine of the alloy channels weren't compared, SiGe among them. The channel's gap, which the barrier for electrons subtracts, is unchecked, as are the density, the permittivity and the bonds.", "properties": {}}, "caveats": ["The potential feels no long-range field, and it sets where the ions near the interface end up, and so the interface's dipole. Melting eight pairs again in r²SCAN moved their mean barriers by up to 0.7 eV, and the standard errors leave that out.", "A stack has a gap if r²SCAN gives it over 0.3 eV at its one k-point. The others are averaged in, and the mean is unsound if they are the majority.", "By our own rule, a cell is partly crystallised if its cations' strongest Bragg peak is over half a perfect crystal's. Glassy ones have 0.15 to 0.4 of it, and some lie between.", "The hybrid's gaps of these glasses can miss those of real films by about 2 eV either way. Silica's is 9.9 eV against a measured 8.9 (Afanas'ev and Stesmans, 2000)."], "against_photoemission": "This very pair wasn't compared. In the check's LaScO₃ on Si, the insulator's conduction edge over the channel's valence edge is 0.18 eV below one group's measured value, and the barrier for holes is within 0.1 eV of what follows from that group's gap of the insulator. In the check's Sc₂O₃ on Si, the insulator's conduction edge over the channel's valence edge is 0.33 eV below one group's measured value, and the barrier for holes is 0.51 eV above what follows from that group's gap of the insulator. In the check's TiO₂ on Si, the barrier for holes is 1.13 eV above one group's measured value. This design may miss by another amount.", "this_stack": {"electron_barrier_ev": 0.151, "hole_barrier_ev": 3.82, "r2scan_gap_at_one_k_point_ev": 0.184}, "mean_of_all_stacks": {"electron_barrier_ev": 0.273, "hole_barrier_ev": 3.698, "percent_with_a_gap": 50.0}, "partly_crystallised": false, "strongest_bragg_peak_of_the_cations": 0.184, "mean_atom_of_the_channel_faces": {"bonds_to_insulator_anions": 2.0, "bonds_to_insulator_cations": 0.0, "bonds_along_the_face": 0.0, "share_with_under_four_bonds": 0.0}, "largest_force_left_ev_angstrom": 0.057, "quench_ps": 13.8, "structure_from_learned_potential": {"lattice_angstrom": [[10.88, 0.0, 0.0], [0.0, 10.88, 0.0], [0.0, 0.0, 31.329]], "sites_fractional": [["Si", 0.04, 0.0083, 0.4406], ["Si", 0.2108, 0.2498, 0.4395], ["Si", 0.976, 0.4803, 0.4319], ["Si", 0.2668, 0.7652, 0.4331], ["Si", 0.4668, 0.9801, 0.435], ["Si", 0.7759, 0.265, 0.436], ["Si", 0.5242, 0.5175, 0.4343], ["Si", 0.72, 0.734, 0.4333], ["Si", 0.1167, 0.376, 0.3883], ["Si", 0.367, 0.1376, 0.3962], ["Si", 0.1314, 0.8771, 0.3893], ["Si", 0.3769, 0.6213, 0.3915], ["Si", 0.6301, 0.3718, 0.392], ["Si", 0.8816, 0.1134, 0.396], ["Si", 0.6161, 0.8786, 0.391], ["Si", 0.8714, 0.6308, 0.392], ["Si", 0.9951, 0.2427, 0.3477], ["Si", 0.254, 0.007, 0.3479], ["Si", 0.0002, 0.7521, 0.3482], ["Si", 0.25, 0.4995, 0.3478], ["Si", 0.4987, 0.2503, 0.3496], ["Si", 0.7508, 0.9999, 0.3495], ["Si", 0.4975, 0.7488, 0.3471], ["Si", 0.751, 0.5005, 0.3477], ["Si", 0.125, 0.125, 0.3039], ["Si", 0.375, 0.375, 0.3039], ["Si", 0.125, 0.625, 0.3039], ["Si", 0.375, 0.875, 0.3039], ["Si", 0.625, 0.125, 0.3039], ["Si", 0.875, 0.375, 0.3039], ["Si", 0.625, 0.625, 0.3039], ["Si", 0.875, 0.875, 0.3039], ["Si", 0.0, 0.0, 0.2605], ["Si", 0.25, 0.25, 0.2605], ["Si", 0.0, 0.5, 0.2605], ["Si", 0.25, 0.75, 0.2605], ["Si", 0.5, 0.0, 0.2605], ["Si", 0.75, 0.25, 0.2605], ["Si", 0.5, 0.5, 0.2605], ["Si", 0.75, 0.75, 0.2605], ["Si", 0.125, 0.375, 0.217], ["Si", 0.375, 0.125, 0.217], ["Si", 0.125, 0.875, 0.217], ["Si", 0.375, 0.625, 0.217], ["Si", 0.625, 0.375, 0.217], ["Si", 0.875, 0.125, 0.217], ["Si", 0.625, 0.875, 0.217], ["Si", 0.875, 0.625, 0.217], ["Si", 0.0, 0.25, 0.1736], ["Si", 0.25, 0.0, 0.1736], ["Si", 0.0, 0.75, 0.1736], ["Si", 0.25, 0.5, 0.1736], ["Si", 0.5, 0.25, 0.1736], ["Si", 0.75, 0.0, 0.1736], ["Si", 0.5, 0.75, 0.1736], ["Si", 0.75, 0.5, 0.1736], ["Si", 0.125, 0.125, 0.1302], ["Si", 0.375, 0.375, 0.1302], ["Si", 0.125, 0.625, 0.1302], ["Si", 0.375, 0.875, 0.1302], ["Si", 0.625, 0.125, 0.1302], ["Si", 0.875, 0.375, 0.1302], ["Si", 0.625, 0.625, 0.1302], ["Si", 0.875, 0.875, 0.1302], ["Si", 0.0026, 0.9993, 0.0848], ["Si", 0.2465, 0.2501, 0.0877], ["Si", 0.9994, 0.5035, 0.0876], ["Si", 0.2464, 0.7535, 0.085], ["Si", 0.4992, 0.0024, 0.0867], ["Si", 0.7451, 0.2511, 0.0859], ["Si", 0.5049, 0.5011, 0.0856], ["Si", 0.7478, 0.7493, 0.0861], ["Si", 0.1219, 0.3766, 0.0454], ["Si", 0.3701, 0.1267, 0.0442], ["Si", 0.1237, 0.8755, 0.0369], ["Si", 0.3826, 0.634, 0.0442], ["Si", 0.6255, 0.3752, 0.039], ["Si", 0.8726, 0.1266, 0.0437], ["Si", 0.6229, 0.8769, 0.0432], ["Si", 0.8754, 0.6243, 0.043], ["Si", 0.9792, 0.2699, 0.0019], ["Si", 0.2705, 0.9904, 0.9957], ["Si", 0.9719, 0.7657, 0.9958], ["Si", 0.2733, 0.4849, 0.0077], ["Si", 0.4697, 0.2696, 0.9992], ["Si", 0.7689, 0.9806, 0.0011], ["Si", 0.4797, 0.7798, 0.9972], ["Si", 0.7775, 0.481, 0.9976], ["O", 0.7643, 0.2043, 0.7849], ["O", 0.7637, 0.1391, 0.692], ["O", 0.3662, 0.9614, 0.7075], ["Sc", 0.7954, 0.0525, 0.7484], ["Ti", 0.9118, 0.6485, 0.5766], ["O", 0.5352, 0.7342, 0.9525], ["O", 0.5108, 0.795, 0.6277], ["O", 0.9708, 0.1652, 0.7339], ["O", 0.6742, 0.3655, 0.7286], ["O", 0.4132, 0.5475, 0.7945], ["O", 0.1241, 0.1312, 0.4507], ["Sc", 0.2672, 0.2825, 0.6876], ["O", 0.0377, 0.5183, 0.4771], ["O", 0.218, 0.3338, 0.4834], ["Ti", 0.5353, 0.9956, 0.5381], ["Ti", 0.9236, 0.8353, 0.6738], ["Ti", 0.2523, 0.4982, 0.9114], ["O", 0.8622, 0.7192, 0.7917], ["Ti", 0.4016, 0.1006, 0.7384], ["O", 0.0838, 0.8779, 0.6603], ["O", 0.4548, 0.2849, 0.8113], ["O", 0.0877, 0.3736, 0.5651], ["O", 0.9349, 0.0312, 0.798], ["O", 0.5676, 0.8207, 0.5353], ["Ti", 0.1443, 0.455, 0.5177], ["Ti", 0.2502, 0.513, 0.7763], ["Sc", 0.2058, 0.8334, 0.7125], ["O", 0.2946, 0.6744, 0.7411], ["O", 0.3605, 0.4194, 0.6554], ["O", 0.5846, 0.0556, 0.6321], ["Ti", 0.7007, 0.9872, 0.899], ["Ti", 0.9812, 0.6366, 0.7589], ["O", 0.2374, 0.1774, 0.7416], ["O", 0.7434, 0.8293, 0.8872], ["Ti", 0.2337, 0.4066, 0.6033], ["Ti", 0.9139, 0.1924, 0.8257], ["O", 0.7117, 0.0267, 0.9555], ["Ti", 0.7272, 0.7769, 0.7493], ["O", 0.2909, 0.7377, 0.6618], ["O", 0.4532, 0.8071, 0.8006], ["O", 0.9646, 0.2533, 0.8756], ["Sc", 0.4256, 0.7602, 0.572], ["O", 0.8062, 0.0601, 0.8641], ["O", 0.9081, 0.3716, 0.673], ["Ti", 0.2956, 0.2138, 0.8196], ["O", 0.1341, 0.9362, 0.7562], ["O", 0.412, 0.9606, 0.577], ["Ti", 0.6686, 0.5202, 0.5846], ["O", 0.7066, 0.9096, 0.7902], ["O", 0.1557, 0.3663, 0.9011], ["O", 0.7408, 0.6597, 0.5594], ["O", 0.6485, 0.392, 0.5496], ["O", 0.2278, 0.452, 0.7225], ["O", 0.5711, 0.8013, 0.7241], ["O", 0.9123, 0.8101, 0.5527], ["Sc", 0.7571, 0.5505, 0.8188], ["O", 0.3026, 0.1768, 0.8759], ["O", 0.859, 0.4868, 0.5991], ["O", 0.8687, 0.8736, 0.9878], ["Sc", 0.5944, 0.6968, 0.6701], ["Sc", 0.1001, 0.7929, 0.5206], ["O", 0.8793, 0.3739, 0.9861], ["Ti", 0.3035, 0.5742, 0.683], ["O", 0.3648, 0.1464, 0.6504], ["Sc", 0.1465, 0.7295, 0.6205], ["O", 0.7148, 0.9987, 0.5436], ["O", 0.1443, 0.3011, 0.6389], ["O", 0.6666, 0.5332, 0.647], ["Sc", 0.8498, 0.5444, 0.6677], ["O", 0.7702, 0.8018, 0.4767], ["Sc", 0.4994, 0.4561, 0.8418], ["O", 0.2226, 0.5541, 0.9652], ["O", 0.3658, 0.3115, 0.5804], ["O", 0.0453, 0.7107, 0.7139], ["O", 0.5446, 0.1655, 0.5549], ["O", 0.1873, 0.5504, 0.6343], ["O", 0.4954, 0.2006, 0.9541], ["O", 0.9488, 0.689, 0.6333], ["Sc", 0.8661, 0.3232, 0.7349], ["O", 0.4048, 0.4726, 0.8951], ["O", 0.1153, 0.163, 0.8191], ["O", 0.7351, 0.5501, 0.955], ["Sc", 0.5438, 0.4, 0.6835], ["Ti", 0.0916, 0.0895, 0.7647], ["Sc", 0.0499, 0.4266, 0.8461], ["Ti", 0.6043, 0.2761, 0.7727], ["O", 0.6306, 0.5842, 0.8621], ["O", 0.6434, 0.6415, 0.7745], ["O", 0.3633, 0.0629, 0.7967], ["O", 0.6574, 0.3962, 0.8126], ["O", 0.8737, 0.377, 0.4447], ["O", 0.9397, 0.3487, 0.8007], ["Ti", 0.7511, 0.086, 0.6393], ["Ti", 0.4707, 0.691, 0.7627], ["O", 0.4538, 0.2669, 0.7222], ["O", 0.5411, 0.0096, 0.8761], ["O", 0.8303, 0.1958, 0.5991], ["O", 0.7388, 0.2151, 0.4825], ["O", 0.7752, 0.7083, 0.6927], ["Ti", 0.4761, 0.2053, 0.61], ["Sc", 0.7184, 0.2097, 0.5431], ["O", 0.5072, 0.0269, 0.4821], ["O", 0.37, 0.8693, 0.4459], ["O", 0.0442, 0.1993, 0.9633], ["O", 0.2055, 0.7185, 0.4769], ["Sc", 0.4108, 0.0894, 0.9166], ["Sc", 0.1189, 0.1898, 0.9079], ["Ti", 0.0109, 0.6788, 0.8906], ["O", 0.8601, 0.8913, 0.7259], ["O", 0.8856, 0.5173, 0.7379], ["Sc", 0.6649, 0.6695, 0.9158], ["O", 0.0328, 0.9298, 0.4838], ["O", 0.5678, 0.0925, 0.7608], ["O", 0.2282, 0.3819, 0.8135], ["Sc", 0.8646, 0.8885, 0.8318], ["O", 0.5867, 0.3036, 0.632], ["O", 0.8297, 0.9363, 0.6408], ["Sc", 0.4316, 0.9596, 0.6439], ["Ti", 0.748, 0.8318, 0.5324], ["O", 0.2489, 0.0536, 0.9482], ["O", 0.0981, 0.5722, 0.7944], ["O", 0.4748, 0.5795, 0.6998], ["Sc", 0.9603, 0.3249, 0.6152], ["O", 0.1558, 0.5977, 0.8776], ["O", 0.4671, 0.4581, 0.4767], ["O", 0.2781, 0.5063, 0.5482], ["O", 0.3815, 0.8906, 0.9841], ["O", 0.5091, 0.5757, 0.5748], ["Sc", 0.4517, 0.4299, 0.537], ["O", 0.9996, 0.7083, 0.9487], ["O", 0.3669, 0.3776, 0.9893], ["O", 0.9122, 0.5599, 0.8634], ["Sc", 0.5288, 0.9684, 0.8103], ["O", 0.6244, 0.6251, 0.4481], ["O", 0.0047, 0.8193, 0.8639], ["O", 0.0571, 0.6223, 0.5528], ["O", 0.2327, 0.789, 0.5692]]}, "structure_after_r2scan": {"lattice_angstrom": [[10.88, 0.0, 0.0], [0.0, 10.88, 0.0], [0.0, 0.0, 31.329]], "sites_fractional": [["Si", 0.0428, 0.0057, 0.4396], ["Si", 0.2136, 0.245, 0.4371], ["Si", 0.9778, 0.4761, 0.4315], ["Si", 0.2689, 0.7623, 0.4316], ["Si", 0.4682, 0.9748, 0.4334], ["Si", 0.7781, 0.2632, 0.4344], ["Si", 0.5273, 0.5158, 0.4327], ["Si", 0.7224, 0.7297, 0.431], ["Si", 0.1183, 0.3738, 0.3878], ["Si", 0.37, 0.135, 0.396], ["Si", 0.1325, 0.8747, 0.389], ["Si", 0.3782, 0.6184, 0.3913], ["Si", 0.6321, 0.3698, 0.3915], ["Si", 0.8833, 0.111, 0.3962], ["Si", 0.618, 0.8765, 0.3903], ["Si", 0.875, 0.6277, 0.3917], ["Si", 0.9947, 0.2415, 0.3475], ["Si", 0.2541, 0.006, 0.3476], ["Si", 0.0007, 0.7515, 0.3477], ["Si", 0.2499, 0.4989, 0.3473], ["Si", 0.4994, 0.2498, 0.349], ["Si", 0.7516, 0.0001, 0.3491], ["Si", 0.4973, 0.7476, 0.3467], ["Si", 0.7515, 0.4998, 0.3473], ["Si", 0.125, 0.125, 0.3039], ["Si", 0.375, 0.375, 0.3039], ["Si", 0.125, 0.625, 0.3039], ["Si", 0.375, 0.875, 0.3039], ["Si", 0.625, 0.125, 0.3039], ["Si", 0.875, 0.375, 0.3039], ["Si", 0.625, 0.625, 0.3039], ["Si", 0.875, 0.875, 0.3039], ["Si", 0.0, 0.0, 0.2605], ["Si", 0.25, 0.25, 0.2605], ["Si", 0.0, 0.5, 0.2605], ["Si", 0.25, 0.75, 0.2605], ["Si", 0.5, 0.0, 0.2605], ["Si", 0.75, 0.25, 0.2605], ["Si", 0.5, 0.5, 0.2605], ["Si", 0.75, 0.75, 0.2605], ["Si", 0.125, 0.375, 0.217], ["Si", 0.375, 0.125, 0.217], ["Si", 0.125, 0.875, 0.217], ["Si", 0.375, 0.625, 0.217], ["Si", 0.625, 0.375, 0.217], ["Si", 0.875, 0.125, 0.217], ["Si", 0.625, 0.875, 0.217], ["Si", 0.875, 0.625, 0.217], ["Si", 0.0, 0.25, 0.1736], ["Si", 0.25, 0.0, 0.1736], ["Si", 0.0, 0.75, 0.1736], ["Si", 0.25, 0.5, 0.1736], ["Si", 0.5, 0.25, 0.1736], ["Si", 0.75, 0.0, 0.1736], ["Si", 0.5, 0.75, 0.1736], ["Si", 0.75, 0.5, 0.1736], ["Si", 0.125, 0.125, 0.1302], ["Si", 0.375, 0.375, 0.1302], ["Si", 0.125, 0.625, 0.1302], ["Si", 0.375, 0.875, 0.1302], ["Si", 0.625, 0.125, 0.1302], ["Si", 0.875, 0.375, 0.1302], ["Si", 0.625, 0.625, 0.1302], ["Si", 0.875, 0.875, 0.1302], ["Si", 0.0028, 0.9985, 0.0847], ["Si", 0.2459, 0.251, 0.0881], ["Si", 0.9995, 0.5038, 0.0877], ["Si", 0.2478, 0.752, 0.0851], ["Si", 0.4996, 0.0024, 0.0869], ["Si", 0.7449, 0.2502, 0.0858], ["Si", 0.5047, 0.5015, 0.0852], ["Si", 0.7483, 0.7489, 0.0864], ["Si", 0.1224, 0.3777, 0.0455], ["Si", 0.3695, 0.1272, 0.045], ["Si", 0.1235, 0.8715, 0.0368], ["Si", 0.3833, 0.6352, 0.0428], ["Si", 0.6239, 0.3735, 0.0386], ["Si", 0.8724, 0.1255, 0.0434], ["Si", 0.624, 0.8771, 0.0432], ["Si", 0.8743, 0.6236, 0.043], ["Si", 0.9781, 0.2722, 0.0032], ["Si", 0.2704, 0.9898, 0.9981], ["Si", 0.9712, 0.7623, 0.9956], ["Si", 0.2738, 0.4837, 0.0074], ["Si", 0.4675, 0.2671, 0.9992], ["Si", 0.7709, 0.9773, 0.0009], ["Si", 0.482, 0.7843, 0.9966], ["Si", 0.7765, 0.4799, 0.9984], ["O", 0.7743, 0.1907, 0.7867], ["O", 0.7729, 0.1293, 0.6924], ["O", 0.3791, 0.9482, 0.7061], ["Sc", 0.8058, 0.0402, 0.7485], ["Ti", 0.922, 0.6387, 0.5753], ["O", 0.5363, 0.7404, 0.9511], ["O", 0.5197, 0.7808, 0.6269], ["O", 0.9764, 0.1503, 0.7346], ["O", 0.6798, 0.348, 0.7296], ["O", 0.4236, 0.5346, 0.7942], ["O", 0.1256, 0.1293, 0.4505], ["Sc", 0.2763, 0.2653, 0.6837], ["O", 0.0406, 0.5139, 0.4773], ["O", 0.2259, 0.3298, 0.4814], ["Ti", 0.5468, 0.9835, 0.5354], ["Ti", 0.9342, 0.8244, 0.6733], ["Ti", 0.262, 0.4913, 0.912], ["O", 0.87, 0.7066, 0.791], ["Ti", 0.4104, 0.0892, 0.7369], ["O", 0.0945, 0.8643, 0.6605], ["O", 0.4698, 0.2728, 0.8127], ["O", 0.0962, 0.3658, 0.5627], ["O", 0.9466, 0.0178, 0.7989], ["O", 0.5786, 0.8087, 0.5334], ["Ti", 0.153, 0.4494, 0.5153], ["Ti", 0.2614, 0.4971, 0.7756], ["Sc", 0.2177, 0.8189, 0.7121], ["O", 0.3044, 0.6599, 0.7403], ["O", 0.371, 0.4092, 0.653], ["O", 0.5979, 0.0411, 0.6319], ["Ti", 0.707, 0.9787, 0.8989], ["Ti", 0.9897, 0.6223, 0.7588], ["O", 0.241, 0.1522, 0.7338], ["O", 0.7496, 0.821, 0.8863], ["Ti", 0.2432, 0.3976, 0.6004], ["Ti", 0.9266, 0.1771, 0.8254], ["O", 0.7105, 0.0221, 0.955], ["Ti", 0.7349, 0.7648, 0.7483], ["O", 0.2993, 0.7225, 0.6611], ["O", 0.4613, 0.7986, 0.7988], ["O", 0.9863, 0.2344, 0.8742], ["Sc", 0.4369, 0.7494, 0.5704], ["O", 0.8128, 0.0499, 0.8631], ["O", 0.9183, 0.3596, 0.672], ["Ti", 0.3088, 0.198, 0.8233], ["O", 0.1414, 0.9191, 0.7556], ["O", 0.426, 0.9484, 0.5755], ["Ti", 0.6795, 0.5084, 0.5832], ["O", 0.7149, 0.8986, 0.7894], ["O", 0.1712, 0.356, 0.9002], ["O", 0.752, 0.6463, 0.557], ["O", 0.6577, 0.3789, 0.5494], ["O", 0.2425, 0.4351, 0.7215], ["O", 0.5801, 0.7871, 0.7228], ["O", 0.9213, 0.7994, 0.5514], ["Sc", 0.7668, 0.5443, 0.8203], ["O", 0.3149, 0.1558, 0.8783], ["O", 0.8713, 0.4769, 0.5983], ["O", 0.8696, 0.8712, 0.9854], ["Sc", 0.6034, 0.6821, 0.6691], ["Sc", 0.1086, 0.7903, 0.5194], ["O", 0.8797, 0.3752, 0.9856], ["Ti", 0.3128, 0.5583, 0.682], ["O", 0.3713, 0.1297, 0.6456], ["Sc", 0.1565, 0.7164, 0.6188], ["O", 0.7253, 0.9878, 0.5408], ["O", 0.1532, 0.2883, 0.6354], ["O", 0.6778, 0.5196, 0.646], ["Sc", 0.8608, 0.5329, 0.6664], ["O", 0.7792, 0.7944, 0.4746], ["Sc", 0.5107, 0.4468, 0.8428], ["O", 0.2223, 0.551, 0.9642], ["O", 0.3769, 0.3016, 0.579], ["O", 0.0527, 0.6975, 0.7141], ["O", 0.5572, 0.1528, 0.554], ["O", 0.1945, 0.5367, 0.634], ["O", 0.4938, 0.1939, 0.9544], ["O", 0.9567, 0.6809, 0.6323], ["Sc", 0.8751, 0.3103, 0.7336], ["O", 0.4157, 0.4739, 0.8949], ["O", 0.137, 0.1489, 0.8154], ["O", 0.7343, 0.5488, 0.9552], ["Sc", 0.552, 0.3857, 0.6832], ["Ti", 0.1041, 0.0748, 0.7629], ["Sc", 0.0628, 0.4115, 0.8461], ["Ti", 0.6186, 0.264, 0.7761], ["O", 0.6384, 0.5787, 0.8617], ["O", 0.6519, 0.6305, 0.7742], ["O", 0.3713, 0.0548, 0.7956], ["O", 0.6723, 0.3872, 0.8139], ["O", 0.875, 0.3744, 0.4456], ["O", 0.9543, 0.3319, 0.8001], ["Ti", 0.7619, 0.0769, 0.6395], ["Ti", 0.4795, 0.6786, 0.7623], ["O", 0.4539, 0.2506, 0.7182], ["O", 0.5481, 0.9988, 0.8764], ["O", 0.8391, 0.1847, 0.5987], ["O", 0.7381, 0.2102, 0.4806], ["O", 0.7851, 0.6954, 0.6923], ["Ti", 0.4859, 0.1925, 0.6074], ["Sc", 0.7308, 0.1953, 0.541], ["O", 0.515, 0.0196, 0.4805], ["O", 0.3695, 0.8676, 0.4462], ["O", 0.0422, 0.2018, 0.9641], ["O", 0.2083, 0.7123, 0.4757], ["Sc", 0.4188, 0.0654, 0.9224], ["Sc", 0.1331, 0.1813, 0.9134], ["Ti", 0.0185, 0.6643, 0.8913], ["O", 0.8677, 0.8801, 0.7252], ["O", 0.8948, 0.5031, 0.737], ["Sc", 0.6639, 0.6658, 0.9165], ["O", 0.0383, 0.9273, 0.4836], ["O", 0.5766, 0.0833, 0.7611], ["O", 0.2421, 0.3678, 0.8135], ["Sc", 0.8701, 0.8764, 0.8325], ["O", 0.5937, 0.2882, 0.6323], ["O", 0.8436, 0.9283, 0.6403], ["Sc", 0.4433, 0.947, 0.6423], ["Ti", 0.7578, 0.8198, 0.53], ["O", 0.2452, 0.0532, 0.9504], ["O", 0.1083, 0.5544, 0.7931], ["O", 0.4849, 0.5649, 0.6993], ["Sc", 0.9711, 0.3133, 0.6133], ["O", 0.1646, 0.5866, 0.877], ["O", 0.4721, 0.4557, 0.4757], ["O", 0.288, 0.497, 0.548], ["O", 0.3889, 0.9012, 0.981], ["O", 0.5212, 0.5656, 0.5734], ["Sc", 0.4628, 0.4208, 0.5352], ["O", 1.0, 0.7011, 0.9486], ["O", 0.3653, 0.3753, 0.9873], ["O", 0.924, 0.5443, 0.8627], ["Sc", 0.5372, 0.9598, 0.8107], ["O", 0.626, 0.6239, 0.4474], ["O", 0.0101, 0.8012, 0.8627], ["O", 0.0706, 0.6176, 0.5536], ["O", 0.2452, 0.7801, 0.5689]]}, "definitions": "The barrier for holes is the channel's valence edge less the insulator's, and that for electrons is the insulator's conduction edge less the channel's. By our own rule, the glass's valence edge passes over one filled level for every 20 anions, which in oxides usually puts it 0.2 to 0.7 eV under the highest, and with nitrogen can put it further. Its conduction edge passes over up to as many empty levels that are spread over fewer than ten atoms.", "run_times": ["r²SCAN and HSE06 on the channel's crystal in our DFT code (8 atoms): 26 s on 16 vCPUs (Intel Xeon).", "melt, quench and vibrations of the glass with PET-MAD, 6 runs (110 atoms): 2,311 to 3,301 s each on 4 vCPUs (AMD EPYC).", "r²SCAN relaxation of the glass in our DFT code, 6 runs (110 atoms): 186 to 826 s each on 16 vCPUs (AMD EPYC, Intel Xeon).", "levels of the glass in our DFT code, once with HSE06 and twice with dielectric-dependent PBE0, 6 runs (110 atoms): 238 to 871 s each on 16 vCPUs (AMD EPYC, Intel Xeon).", "melt and quench of the insulator on the channel with PET-MAD, 10 runs (225 atoms): 1,174 to 2,610 s each on 16 vCPUs (AMD EPYC).", "r²SCAN relaxation of the stack in our DFT code, 10 runs (225 atoms): 157 to 649 s each on 16 vCPUs (AMD EPYC, Intel Xeon)."]}